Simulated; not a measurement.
{"formula": "C4H16N2O10", "space_group": "P-1", "property": "effective masses", "method": {"name": "r²SCAN+rVV10 without spin–orbit coupling or phonons, as the bare bands' conductivity masses, averaged over each edge's carriers at 300 K", "program": "The DFT code and BoltzTraP2 26.3.1"}, "notes": ["A carrier's mass is the harmonic mean over directions.", "The distance to the next band is the least at one k-point, among the states within 0.1 eV of the edge.", "A density-of-states mass gives the effective density of states at 300 K, and can lie under the conductivity mass where a band isn't parabolic.", "Values are capped at 50 mₑ. A heavier mass is only rough, and the interpolation's noise can make it far too light.", "Coordinates of k are in the reciprocal axes of the conventional cell.", "The remaining notes are on the crystal's structure and ground state.", "In a crystal of molecules, the gap in r²SCAN+rVV10 was typically 35 to 45% narrower than by G₀W₀ in our tests."], "caution": "Some of these results are doubtful; see the notes after them.", "values": {"electron_mass_mₑ": 3.3, "electron_masses_by_direction_mₑ": {"at 9° from [01−1]": 1.9, "at 15° from [1−1−1]": 4.2, "at 19° from a": 7.8}, "electron_density_of_states_mass_mₑ": 4.7, "effective_density_of_conduction_states_at_300_K_per_cm3": 2.5e+20, "conduction_bottom_at": "near k = (0.33, 0, 0)", "distance_to_the_next_conduction_band_eV": 0.07, "hole_mass_mₑ": 33, "hole_masses_by_direction_mₑ": {"along a": 13, "at 14° from [011]": "over 50", "at 16° from [01−1]": "over 50"}, "hole_density_of_states_mass_mₑ": 17, "effective_density_of_valence_states_at_300_K_per_cm3": 1.8e+21, "valence_top_at": "zone-boundary point k = (0.5, 0, 0.5)", "distance_to_the_next_valence_band_eV": 0.01}, "structure": {"cell": {"a": 7.041, "b": 7.936, "c": 9.473, "alpha": 79.72, "beta": 73.2, "gamma": 88.38}, "sites": [["C", "2i", 0.1015, 0.2135, 0.1264], ["C", "2i", 0.1732, 0.0414, 0.0869], ["C", "2i", 0.3077, 0.7295, 0.4501], ["C", "2i", 0.3648, 0.5619, 0.3956], ["H", "2i", 0.0489, 0.7671, 0.8836], ["H", "2i", 0.1042, 0.699, 0.1998], ["H", "2i", 0.0955, 0.2156, 0.2422], ["H", "2i", 0.0935, 0.0591, 0.6832], ["H", "2i", 0.1922, 0.4425, 0.6599], ["H", "2i", 0.1508, 0.751, 0.4602], ["H", "2i", 0.2036, 0.4634, 0.0768], ["H", "2i", 0.2307, 0.2471, 0.4588], ["H", "2i", 0.2108, 0.3805, 0.9228], ["H", "2i", 0.3287, 0.7256, 0.5601], ["H", "2i", 0.3479, 0.8393, 0.956], ["H", "2i", 0.3808, 0.3266, 0.0147], ["H", "2i", 0.3505, 0.988, 0.3547], ["H", "2i", 0.4386, 0.1089, 0.6356], ["H", "2i", 0.4588, 0.8543, 0.2363], ["H", "2i", 0.5017, 0.6324, 0.7629], ["O", "2i", 0.0847, 0.5729, 0.2306], ["O", "2i", 0.098, 0.9116, 0.1852], ["O", "2i", 0.1196, 0.4497, 0.7668], ["O", "2i", 0.1755, 0.1295, 0.4681], ["O", "2i", 0.2194, 0.0442, 0.6032], ["O", "2i", 0.2978, 0.4271, 0.4898], ["O", "2i", 0.2984, 0.0365, 0.9639], ["O", "2i", 0.384, 0.7183, 0.9425], ["O", "2i", 0.47, 0.566, 0.2639], ["O", "2i", 0.4913, 0.7526, 0.7829], ["N", "2i", 0.2328, 0.3552, 0.0278], ["N", "2i", 0.426, 0.8751, 0.3443]], "relaxed_in": "r²SCAN+rVV10", "starting_structure": "a measured one from the Crystallography Open Database"}, "ground_state": {"method": "r²SCAN+rVV10", "program": "dft", "energy_above_hull_meV_per_atom": 358, "magnetic_order": "none"}, "notes_on_the_results": {"notes": ["Holes, whose edge lies at the zone-boundary point k = (0.5, 0, 0.5): 13.0 mₑ along a, 87 at 14° from [011] and 590 at 16° from [01−1], with a harmonic mean of 33.3. Their density-of-states mass, with all bands and valleys, is 17.0 mₑ. At the edge's own wavevector, the next band lies 0.05 eV lower. Among the states within 0.1 eV of the edge, that vertical distance falls to about 0.01 eV.", "HSE06 puts the conduction bottom at zone-boundary point k = (0.5, 0, 0), so the electrons' masses may differ from these.", "The remaining notes are on the crystal's structure and ground state.", "Its volume ends 6% smaller than in the measured structure from which it began. The calculation leaves out thermal and zero-point expansion."], "on_the_method": {"known_error": "We have no test on crystals of molecules or on bands as narrow as its electrons' and holes', whose masses depend strongly on the functional, and whose real carriers often hop as small polarons."}}, "run_times": {"this_property": ["r²SCAN+rVV10 single point with band energies, 6 runs (64 atoms, 24 k-points): from 13 s (bands at 2 k-points) to 76 s (bands at 320 k-points) on 16 vCPUs (Intel Xeon), summing to 4.3 min.", "BoltzTraP2, band interpolation and Boltzmann transport (64 atoms, 7 bands, 592 irreducible k-points): 9 s on 4 vCPUs (AMD EPYC).", "Together these used 69 vCPU-minutes."]}}